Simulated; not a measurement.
{"formula": "Bi2WO6", "space_group": "Pca2_1", "property": "point defect", "of": {"defect": "Bi on W's site"}, "method": {"name": "DD-RSH-CAM supercell at one k-point, with the atoms held where r²SCAN left them after a search in PBEsol, and corrected for its size", "program": "VASP 6.6.1, with our DFT code for the band gap and the permittivities, and pydefect 0.10.1 for the correction", "known_error": "This sort of defect wasn't checked systematically, but donors' levels deeper than 0.1 eV were 0.4 eV from measured ones on average, and anion vacancies' 0.2 eV."}, "notes": ["Charges from +1 to −1 were calculated, in a supercell of 144 atoms whose images lie 11.0 Å apart. There, at one mean-value k-point, away from Γ, VASP relaxed ten defect structures with PBEsol, and then, with r²SCAN, the best at each charge that the defect held. A relaxation stops, often at its first step in the second functional, once it is predicted to gain under 4 meV more in the first or 8 meV in the second, and that gain is counted. One that runs out of steps may have up to 50 meV left. The size correction (after Kumagai and Oba) uses a static permittivity of 34 to 49 by axis.", "No charge more negative than −1 was calculated, so any level at which this Bi takes electrons into its own s shell is missing. This Bi has no valence electron left to give once the defect's charge is −1, so at +1 the further holes are on the host's atoms. Only the nearest neighbours are listed, so longer bonds may be left out."], "caution": "Some of these results are doubtful; see the notes after them.", "values": {"host_band_gap_eV": 3.95, "stable_charges": null, "transition_levels": [{"charges": "+1/-1", "above_valence_band_eV": null, "below_conduction_band_eV": null}]}, "structure": {"cell": {"a": 5.48, "b": 16.569, "c": 5.5}, "sites": [["Bi", "4a", 0.0228, 0.0768, 0], ["Bi", "4a", 0.0242, 0.5768, 0.4917], ["W", "4a", -0.0042, 0.7503, 0.0297], ["O", "4a", 0.0701, 0.1422, 0.6092], ["O", "4a", 0.0755, 0.643, 0.0977], ["O", "4a", 0.2149, 0.7694, 0.7952], ["O", "4a", 0.2283, 0.2688, 0.8498], ["O", "4a", 0.2356, 1.0003, 0.2863], ["O", "4a", 0.2352, 0.5005, 0.7766]], "relaxed_in": "r²SCAN", "starting_structure": "a measured one from the Crystallography Open Database"}, "ground_state": {"method": "r²SCAN", "program": "our DFT code", "energy_above_hull_meV_per_atom": 0, "magnetic_order": "none"}, "notes_on_the_results": {"notes": ["VASP then ran DD-RSH-CAM on two of the defect's structures and on the perfect cell, with the atoms held. Those are the states that were stable in r²SCAN or might become so, and the hybrid hasn't tested any other charge. The valence-band top is the perfect cell's highest level, moved by r²SCAN's step from its k-point to the true top, and the gap of 4.0 eV is DD-RSH-CAM's by our DFT code. These values leave out spin–orbit coupling, which narrows the ground state's gap by 0.03 eV. DD-RSH-CAM's share of exact exchange falls from 100% at short range to 18% at long range, which is the inverse of the crystal's electronic permittivity, and is half way between at 0.4 Å. Where a band edge is made of d levels whose shell isn't full, DD-RSH-CAM's gap can be far too wide: by 1 to 3 eV in the monoxides from MnO to NiO (Liu et al., 2020, J. Phys.: Condens. Matter 32, 015502). In our tests it is 0.7 eV too wide in TiO₂, whose shell is empty, and in LiCoO₂, whose cobalt has no moment, it is 6.5 eV where HSE06 gives 4.2.", "As the Fermi level rises through the gap, the defect's charge seems to go from +1 to −1. (+1/−1) isn't settled: at a charge of 0, the search for a trapped hole found only one that has at most a quarter of its orbital on any one atom, and whose depth this method can't give. Such a carrier can still be a small polaron that one atom shares with its neighbours. By r²SCAN or r²SCAN+rVV10, with the self-interaction taken out, most that we examined had over two thirds of their orbital on seven atoms. Whatever that state's energy, the charges +1 and −1 cross 0.76 eV above the valence-band top and 3.19 eV below the conduction-band bottom, so the acceptor level is at least that deep. The charge of +1 may not be stable at all, since the state at a charge of 0 may lie lower.", "Counting from the valence-band top, the study from r²SCAN's energies, in HSE06's gap of 3.4 eV, has (+1/−1) unsettled at 0.15 eV.", "At a charge of −1, it has 6 O at 2.04 to 2.25 Å, where W had 6 O at 1.79 to 2.18 Å. At a charge of +1, it has 6 O at 2.00 to 2.19 Å, where W had 6 O at 1.79 to 2.18 Å, and lies 0.3 Å off the site, and 2 O atoms have moved 0.9 Å off their sites, and two O have formed a bond of 1.58 Å.", "At a charge of +1, DD-RSH-CAM leaves a force of 1.2 eV/Å, net of any in the perfect cell, on an atom, so that state might gain up to some tenths of an eV by relaxing.", "The remaining notes are on the crystal's structure and ground state.", "Without spin–orbit coupling, a wide gap in r²SCAN of an oxide of Bi is typically within about 10% of the measured edge of absorption."]}, "run_times": {"this_property": ["Our DFT code, r²SCAN DFPT permittivity and Born charges with their ground state (36 atoms, 32 k-points, further k-points of its own for the field's response): 5 s on one H100 GPU.", "Our DFT code, RPA@r²SCAN dielectric matrix at one q-point with its ground state (36 atoms, 2 k-points, 2,083 empty bands, 150 eV screening cutoff): 2.1 min on 16 vCPUs (AMD EPYC).", "Our DFT code, DD-RSH-CAM single point (36 atoms, 18 k-points): 3.0 min on 16 vCPUs (AMD EPYC).", "Our DFT code, DD-RSH-CAM's screened stand-in single point with band energies (36 atoms, 18 k-points, bands at 1 k-point): 4.3 min on 16 vCPUs (AMD EPYC).", "Our DFT code, r²SCAN single point (36 atoms, 18 k-points): 54 s on 4 vCPUs (Intel Xeon Platinum 8488C).", "Our DFT code, HSE06 single point with band energies (36 atoms, 18 k-points, bands at 1 k-point): 3.6 min on 16 vCPUs (AMD EPYC).", "Our DFT code, r²SCAN single point with band energies (36 atoms, 36 k-points, bands at 4 k-points): 41 s on 4 vCPUs (AMD EPYC).", "Our DFT code, r²SCAN DFPT Γ-point phonons, permittivity and Born charges with their ground state (36 atoms, 32 k-points, further k-points of its own for the field's response): 10 s on one H100 GPU.", "pydefect, finite-size charge corrections, 16 runs: 2 to 6 s each on 4 vCPUs (Intel Xeon), summing to 50 s.", "Its runs, timed or not, include those on the perfect crystal, and the semilocal search for the defect's structures."]}}